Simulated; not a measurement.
{"formula": "TlGaSe2", "space_group": "C2/c", "property": "electric field gradients and quadrupole couplings", "method": {"name": "r²SCAN+rVV10", "program": "dft", "known_error": "In our tests on 74 crystals, 83 quadrupole couplings of various elements lay typically 10% from the measured ones, and within 25% four times in five, though small ones can be far off."}, "notes": ["The gradients are for atoms at rest. Vzz is the tensor's principal value of largest size. A coupling is the size of eQVzz/h, for the isotope's tabulated quadrupole moment Q (Stone, IAEA, INDC(NDS)-0833, 2021). A site's number counts its element's sites in the structure's order.", "Spin–orbit coupling is left out, which can move the gradients at and beside Tl. In our tests it moved some heavy elements' by next to nothing, and Bi's in Bi₂Se₃ by over half.", "We haven't compared a gradient at Tl1 and Tl2 with measurement, so the known error doesn't cover it.", "The remaining notes are on the crystal's structure and ground state.", "The gap in r²SCAN+rVV10 is typically 20 to 30% too narrow, by our tests.", "With spin–orbit coupling a gap in r²SCAN+rVV10 is usually too narrow, so it needn't be nearer the real one than the gap without."], "caution": "Some of these results are doubtful; see the notes after them.", "structure": {"cell": {"a": 10.753, "b": 10.746, "c": 15.628, "beta": 100.84}, "sites": [["Tl", "8f", 0.0471, 0.2002, 0.391], ["Tl", "8f", 0.2165, 0.4426, 0.119], ["Ga", "8f", 0.0999, 0.1839, 0.6622], ["Ga", "8f", 0.1475, 0.4311, 0.8405], ["Se", "4e", 0, 0.4337, 0.25], ["Se", "4e", 0, 0.9546, 0.25], ["Se", "8f", 0.0499, 0.306, 0.9361], ["Se", "8f", 0.2045, 0.0632, 0.5667], ["Se", "8f", 0.2391, 0.1936, 0.2469]], "relaxed_in": "r²SCAN+rVV10", "starting_structure": "a measured one from the Crystallography Open Database"}, "values": {"sites": {"Tl1": {"Vzz_1e21_V_per_m2": -3.87, "asymmetry": 0.14}, "Tl2": {"Vzz_1e21_V_per_m2": -2.11, "asymmetry": 0.77}, "Ga1": {"Vzz_1e21_V_per_m2": -0.82, "asymmetry": 0.94, "Vzz_axis": "at 19° to its shortest bond (to Se)", "isotope": "69Ga", "quadrupole_coupling_size_MHz": 3.4, "highest_NQR_line_MHz": 1.93}, "Ga2": {"Vzz_1e21_V_per_m2": 0.73, "asymmetry": 0.82, "Vzz_axis": "at 82° to its shortest bond (to Se)", "isotope": "69Ga", "quadrupole_coupling_size_MHz": 3.02, "highest_NQR_line_MHz": 1.67}, "Se1": {"Vzz_1e21_V_per_m2": -16.9, "asymmetry": 0.65}, "Se2": {"Vzz_1e21_V_per_m2": -17.1, "asymmetry": 0.64}, "Se3": {"Vzz_1e21_V_per_m2": -25.8, "asymmetry": 0.33}, "Se4": {"Vzz_1e21_V_per_m2": -23.1, "asymmetry": 0.52}, "Se5": {"Vzz_1e21_V_per_m2": -17.0, "asymmetry": 0.65}}}, "ground_state": {"method": "r²SCAN+rVV10", "program": "dft", "energy_above_hull_meV_per_atom": 0, "magnetic_order": "none"}, "notes_on_the_results": {"notes": ["By Löwdin's projections, Ga1's p orbital along the axis of Vzz holds 0.59 electrons, and the two across it 0.58 each on average; Ga2's p orbital along the axis of Vzz holds 0.57 electrons, and the two across it 0.59 each on average. These counts move charge from anions to cations, so they compare only between sites with like neighbours, and to about 0.03 electron. In our tests an imbalance of under 0.2 electron followed the gradient poorly.", "Where the asymmetry is near 1, Vzz's sign and axis say little.", "The remaining notes are on the crystal's structure and ground state.", "The ground state's band edges weren't searched for again with spin–orbit coupling, so its gap with that may be too wide."]}, "run_times": {"this_property": ["r²SCAN+rVV10 single point with electric field gradients (32 atoms, 48 k-points): 17 s on 16 vCPUs (AMD EPYC).", "r²SCAN+rVV10 single point (32 atoms, 48 k-points): 28 s on 16 vCPUs (AMD EPYC).", "Together these used 12 vCPU-minutes."]}}